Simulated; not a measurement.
{"formula": "SrAu3", "space_group": "Pnma", "property": "Bader charges", "method": {"name": "r²SCAN, with Bader's analysis of the density", "program": "our DFT code", "known_error": "In our tests on over 100 crystals, our DFT code's and VASP's mean charges of an element differed by 0.01 e in the median, and by about 0.3 e at most, in perchlorates, where our DFT code's match a calculation with all the electrons."}, "notes": ["Sites are numbered by element in the order of the structure's list, and are given only where an element's atoms differ by 0.05 e or more.", "A Bader charge is not an oxidation state: in a salt it's usually smaller, and in an alloy it also counts how the atoms share the space.", "Our own script averages the atoms' charges, and gives any maximum of the density on a bond between two like atoms of a non-metal or metalloid to those atoms.", "Electrons between the atoms, as in an electride, count as an atom's unless the density has a maximum there.", "The values leave out spin–orbit coupling."], "values": {"mean_charges_e": {"Sr": 1.47, "Au": -0.49}, "charges_of_unlike_sites_e": {"Au1": -0.44, "Au2": -0.52}, "mean_basin_volumes_Å3": {"Sr": 18.7, "Au": 24.4}}, "structure": {"cell": {"a": 8.121, "b": 7.741, "c": 5.85}, "sites": [["Sr", "4c", 0.0335, 0.25, 0.1244], ["Au", "4c", 0.3769, 0.25, 0.8643], ["Au", "8d", 0.1749, 0.0574, 0.5865]], "relaxed_in": "r²SCAN", "starting_structure": "a calculated one from the Alexandria database"}, "ground_state": {"method": "r²SCAN", "program": "our DFT code", "energy_above_hull_meV_per_atom": 29, "magnetic_order": "none"}, "run_times": {"this_property": ["Our DFT code, r²SCAN single point with Bader charges (16 atoms, 250 k-points): 22 s on 16 vCPUs (AMD EPYC)."]}}